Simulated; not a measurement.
{"formula": "Cd2SeS", "space_group": "P-4m2", "property": "self-trapping of a carrier as a small polaron", "of": {"carrier": "electron"}, "method": {"name": "r²SCAN+rVV10 supercell at one k-point, searched from several distortions in PBEsol, with the carrier's self-interaction avoided by taking its energy from an orbital of the distorted, neutral cell and its forces from a run with a twentieth of it", "program": "VASP 6.6.1, with our DFT code for the permittivities", "known_error": "In 34 cases in oxides and halides, of which only three were free holes, it agreed with measurement on whether a carrier traps itself."}, "notes": ["A starting distortion around a single atom was calculated for Cd, and for no other element.", "The remaining notes are on the crystal's structure and ground state.", "The gap in r²SCAN+rVV10 is typically 20 to 30% too narrow, by our tests."], "values": {"trapping_energy_eV": 0.0}, "structure": {"cell": {"a": 4.226, "c": 5.973}, "sites": [["Cd", "2g", 0, 0.5, 0.2621], ["Se", "1a", 0, 0, 0], ["S", "1c", 0.5, 0.5, 0.5]], "relaxed_in": "r²SCAN+rVV10", "starting_structure": "a calculated one from the Open Quantum Materials Database"}, "ground_state": {"method": "r²SCAN+rVV10", "program": "our DFT code", "energy_above_hull_meV_per_atom": 7, "magnetic_order": "none"}, "notes_on_the_results": {"notes": ["The supercell has 48 atoms, and its images lie 11.2 Å apart. In that cell, at one mean-value k-point, away from Γ, VASP relaxed two starting distortions with PBEsol, in which none bound the electron, and then the likeliest of them with r²SCAN+rVV10. In r²SCAN+rVV10, at that k-point, the undistorted cell's lowest empty orbital is 44% on Cd, 30% on S and 26% on Se, counting only what lies within spheres about the atoms, which would miss much of it if it is s-like.", "No self-trapped electron was found. From the likeliest starting structure it spread too far to count as localised in both functionals, even when the forces that it exerts on the atoms were artificially increased. So the trapping energy is given as 0. A large polaron, wider than the cell, isn't ruled out."]}, "run_times": {"this_property": ["Our DFT code, r²SCAN single point, 2 runs (4 atoms): 4 s (96 k-points) and 8 s (392 k-points) on 4 vCPUs (AMD EPYC).", "Our DFT code, r²SCAN single point with band energies, 2 runs (4 atoms, 96 k-points): 6 s (bands at 3 k-points) and 7 s (bands at 78 k-points) on 4 vCPUs (AMD EPYC).", "Our DFT code, r²SCAN DFPT Γ-point phonons, permittivity and Born charges with their ground state (4 atoms, 216 k-points, 1,000-point k-mesh for the density and further k-points of its own for the field's response): 3.3 min on 4 vCPUs (Intel Xeon)."]}}